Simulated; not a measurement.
{"formula": "NaZn2InTe4", "space_group": "I-42m", "property": "spin–orbit splittings at the band edges", "method": {"name": "r²SCAN with spin–orbit coupling", "program": "dft", "known_error": "In our tests on 11 semiconductors with no atom heavier than tellurium, r²SCAN's split-off energies were typically 5% under the measured ones (in Carrier and Wei, arXiv:cond-mat/0403409), while its gaps are usually too narrow, and its spin splittings have had only one test against measurement (Sakano et al., arXiv:1205.3005)."}, "notes": ["The bands, and so the gap, were made self-consistent with spin–orbit coupling, with no atom moved.", "The remaining notes are on the crystal's structure and ground state.", "The gap in r²SCAN+rVV10 is typically 20 to 30% too narrow, by our tests.", "With spin–orbit coupling a gap in r²SCAN+rVV10 is usually too narrow, so it needn't be nearer the real one than the gap without."], "structure": {"cell": {"a": 6.377, "c": 12.741}, "sites": [["Na", "2a", 0, 0, 0], ["Zn", "4d", 0, 0.5, 0.25], ["In", "2b", 0, 0, 0.5], ["Te", "8i", 0.2413, 0.2413, 0.3617]], "relaxed_in": "r²SCAN+rVV10", "starting_structure": "a calculated one, made by putting other elements into a structure from the Materials Project or the Crystallography Open Database and relaxing it with the learned potential PET-OMat"}, "values": {"r²SCAN_gap_without_the_coupling_eV": 1.51, "r²SCAN_gap_with_the_coupling_eV": 1.25, "valence_top_at": "Γ", "conduction_bottom_at": "Γ", "valence_split_off_energy_eV": 0.82, "valence_spin_splitting_meV": 0, "valence_spin_splitting_coefficient_α_eV_Å": "under 0.05", "conduction_spin_splitting_meV": 0, "conduction_spin_splitting_coefficient_α_eV_Å": "under 0.05"}, "ground_state": {"method": "r²SCAN+rVV10", "program": "dft", "energy_above_hull_meV_per_atom": 59, "magnetic_order": "none"}, "notes_on_the_results": {"notes": ["Without the coupling, the valence edge at Γ has three levels within 81 meV. With it, the second pair of levels there lies 55 meV lower than the first, and the third 852 meV lower. That fits one threefold level which the crystal field has split, with a split-off energy of 821 meV, though the levels' orbitals weren't examined.", "Without the coupling, the conduction edge isn't a threefold level that lies clear of the other bands, so it gets no split-off energy.", "Spins at the valence edge: the band's two branches lie within 1 meV of each other. Near Γ they have no splitting that is linear in k, or one with a coefficient under 0.05 eV Å. The fit gives about 0.029, which is too small to be resolved here.", "Spins at the conduction edge: the band's two branches lie within 1 meV of each other. Near Γ they have no splitting that is linear in k, or one with a coefficient under 0.05 eV Å. The fit gives about 0.019, which is too small to be resolved here."]}, "run_times": {"this_property": ["r²SCAN single point (8 atoms, 32 k-points): 6 s on 4 vCPUs (Intel Xeon 6975P-C).", "r²SCAN single point (8 atoms, 147 k-points): 9 s on 4 vCPUs (Intel Xeon).", "r²SCAN single point with band energies, 2 runs (8 atoms, 32 k-points): 7 s (bands at 10 k-points) and 12 s (bands at 39 k-points) on 4 vCPUs (Intel Xeon).", "r²SCAN+SOC single point with band energies (8 atoms, 32 k-points, with a search for the band edges over many further k-points): 31 s on 16 vCPUs (Intel Xeon).", "Together these used 11 vCPU-minutes."]}}